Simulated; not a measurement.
{"formula": "TaNiTe5", "space_group": "Cmcm", "property": "shifts of the vibrations at Γ with pressure", "method": {"name": "harmonic modes at Γ, from force constants by displacements in r²SCAN+rVV10, in cells with 2% less and more volume, with the shape and atoms relaxed", "program": "The DFT code, with our own scripts for the modes and their slopes", "known_error": "In our only test on a metal, Sb, the slope was nearly twice the measured one, while in 14 insulators without moments, half of 62 measured slopes, all under 10 cm⁻¹ per GPa, were met within 0.4."}, "notes": ["A Grüneisen parameter is −d ln ν/d ln V, and a slope is that times the frequency over the bulk modulus, both at zero pressure and 0 K.", "Under 50 cm⁻¹ neither a Grüneisen parameter nor a slope counts as a value, since a small error in the forces can change them much.", "In our tests, two codes' Grüneisen parameters differed by up to 0.15 for lines above 170 cm⁻¹, and mostly by up to 0.4 for those from 90 to 150, and none under 90 was compared. For a line near 90 cm⁻¹ that pressure softens fast, they were −5.9 and −4.4.", "In our tests on 20 non-magnetic metals in r²SCAN, 1.5 times the k-points along each axis changed the highest line's Grüneisen parameter by 3% or less in 18, and by 10 and 14% in the other two.", "The k-points can move a metal's low modes far: in our tests a denser mesh raised one by half in one metal, and made a large imaginary one real in another.", "The values leave out spin–orbit coupling."], "caution": "Some of these results are doubtful; see the notes after them.", "structure": {"cell": {"a": 3.682, "b": 13.438, "c": 15.102}, "sites": [["Ni", "4a", 0, 0, 0], ["Ta", "4c", 0, 0.4884, 0.25], ["Te", "4c", 0, 0.8298, 0.25], ["Te", "8f", 0, 0.0993, 0.1446], ["Te", "8f", 0, 0.3957, 0.0741]], "relaxed_in": "r²SCAN+rVV10", "starting_structure": "a calculated one from the Materials Project"}, "values": {"highest_mode_slope_cm-1_per_GPa": 8.6, "highest_mode_gruneisen_parameter": 1.14, "least_gruneisen_parameter_of_modes_from_50_cm-1": 0.1, "modes": [{"frequency_cm-1": 35, "symmetry": "B1u", "allowed_in": "infrared", "gruneisen_parameter": null, "slope_cm-1_per_GPa": null, "kinetic_energy_and_motion": "Te 85%"}, {"frequency_cm-1": 35, "symmetry": "Ag", "allowed_in": "Raman", "gruneisen_parameter": null, "slope_cm-1_per_GPa": null, "kinetic_energy_and_motion": "Te 65%, Ta 35%"}, {"frequency_cm-1": 44, "symmetry": "B1g", "allowed_in": "Raman", "gruneisen_parameter": null, "slope_cm-1_per_GPa": null, "kinetic_energy_and_motion": "Te 69%, Ta 31%"}, {"frequency_cm-1": 52, "symmetry": "Au", "allowed_in": "neither Raman nor infrared", "gruneisen_parameter": 0.4, "slope_cm-1_per_GPa": 0.7, "kinetic_energy_and_motion": "Te 85%"}, {"frequency_cm-1": 60, "symmetry": "B3g", "allowed_in": "Raman", "gruneisen_parameter": 1.1, "slope_cm-1_per_GPa": 2.1, "kinetic_energy_and_motion": "Te 84%, Ta 16%"}, {"frequency_cm-1": 74, "symmetry": "B3u", "allowed_in": "infrared", "gruneisen_parameter": 0.1, "slope_cm-1_per_GPa": 0.4, "kinetic_energy_and_motion": "Te 75%, Ta 16%"}, {"frequency_cm-1": 76, "symmetry": "B2u", "allowed_in": "infrared", "gruneisen_parameter": 0.9, "slope_cm-1_per_GPa": 2.3, "kinetic_energy_and_motion": "Te 74%, Ta 16%"}, {"frequency_cm-1": 79, "symmetry": "B1u", "allowed_in": "infrared", "gruneisen_parameter": 0.1, "slope_cm-1_per_GPa": 0.1, "kinetic_energy_and_motion": "Te 94%"}, {"frequency_cm-1": 88, "symmetry": "B3g", "allowed_in": "Raman", "gruneisen_parameter": 0.7, "slope_cm-1_per_GPa": 1.9, "kinetic_energy_and_motion": "Te 85%"}, {"frequency_cm-1": 92, "symmetry": "B2g", "allowed_in": "Raman", "gruneisen_parameter": 0.6, "slope_cm-1_per_GPa": 1.9, "kinetic_energy_and_motion": "Te 100%"}, {"frequency_cm-1": 95, "symmetry": "B1u", "allowed_in": "infrared", "gruneisen_parameter": 1.6, "slope_cm-1_per_GPa": 5.0, "kinetic_energy_and_motion": "Te 89%"}, {"frequency_cm-1": 98, "symmetry": "B3g", "allowed_in": "Raman", "gruneisen_parameter": 0.2, "slope_cm-1_per_GPa": 0.7, "kinetic_energy_and_motion": "Te 96%"}, {"frequency_cm-1": 99, "symmetry": "B2u", "allowed_in": "infrared", "gruneisen_parameter": 0.6, "slope_cm-1_per_GPa": 1.8, "kinetic_energy_and_motion": "Te 86%"}, {"frequency_cm-1": 100, "symmetry": "B2g", "allowed_in": "Raman", "gruneisen_parameter": 0.2, "slope_cm-1_per_GPa": 0.6, "kinetic_energy_and_motion": "Te 100%"}, {"frequency_cm-1": 100, "symmetry": "B1g", "allowed_in": "Raman", "gruneisen_parameter": 0.5, "slope_cm-1_per_GPa": 1.6, "kinetic_energy_and_motion": "Te 100%"}, {"frequency_cm-1": 105, "symmetry": "Au", "allowed_in": "neither Raman nor infrared", "gruneisen_parameter": 0.3, "slope_cm-1_per_GPa": 0.9, "kinetic_energy_and_motion": "Te 99%"}, {"frequency_cm-1": 109, "symmetry": "Ag", "allowed_in": "Raman", "gruneisen_parameter": 0.6, "slope_cm-1_per_GPa": 2.1, "kinetic_energy_and_motion": "Te 95%"}, {"frequency_cm-1": 110, "symmetry": "B3u", "allowed_in": "infrared", "gruneisen_parameter": 0.8, "slope_cm-1_per_GPa": 2.9, "kinetic_energy_and_motion": "Te 100%"}, {"frequency_cm-1": 111, "symmetry": "B1g", "allowed_in": "Raman", "gruneisen_parameter": 0.8, "slope_cm-1_per_GPa": 2.8, "kinetic_energy_and_motion": "Te 100%"}, {"frequency_cm-1": 113, "symmetry": "Ag", "allowed_in": "Raman", "gruneisen_parameter": 0.9, "slope_cm-1_per_GPa": 3.2, "kinetic_energy_and_motion": "Te 99%"}, {"frequency_cm-1": 118, "symmetry": "B3g", "allowed_in": "Raman", "gruneisen_parameter": 0.8, "slope_cm-1_per_GPa": 3.0, "kinetic_energy_and_motion": "Te 99%"}, {"frequency_cm-1": 122, "symmetry": "B1u", "allowed_in": "infrared", "gruneisen_parameter": 0.6, "slope_cm-1_per_GPa": 2.3, "kinetic_energy_and_motion": "Te 99%"}, {"frequency_cm-1": 128, "symmetry": "B2u", "allowed_in": "infrared", "gruneisen_parameter": 0.6, "slope_cm-1_per_GPa": 2.4, "kinetic_energy_and_motion": "Te 94%"}, {"frequency_cm-1": 136, "symmetry": "B3g", "allowed_in": "Raman", "gruneisen_parameter": 1.1, "slope_cm-1_per_GPa": 4.8, "kinetic_energy_and_motion": "Te 99%"}, {"frequency_cm-1": 143, "symmetry": "Ag", "allowed_in": "Raman", "gruneisen_parameter": 1.0, "slope_cm-1_per_GPa": 4.6, "kinetic_energy_and_motion": "Te 99%"}, {"frequency_cm-1": 151, "symmetry": "B2u", "allowed_in": "infrared", "gruneisen_parameter": 0.5, "slope_cm-1_per_GPa": 2.3, "kinetic_energy_and_motion": "Te 99%"}, {"frequency_cm-1": 153, "symmetry": "Ag", "allowed_in": "Raman", "gruneisen_parameter": 0.4, "slope_cm-1_per_GPa": 2.2, "kinetic_energy_and_motion": "Te 99%"}, {"frequency_cm-1": 159, "symmetry": "B1g", "allowed_in": "Raman", "gruneisen_parameter": 0.3, "slope_cm-1_per_GPa": 1.4, "kinetic_energy_and_motion": "Ta 69%, Te 31%"}, {"frequency_cm-1": 163, "symmetry": "B3u", "allowed_in": "infrared", "gruneisen_parameter": 0.3, "slope_cm-1_per_GPa": 1.4, "kinetic_energy_and_motion": "Ta 63%, Te 36%"}, {"frequency_cm-1": 185, "symmetry": "B1u", "allowed_in": "infrared", "gruneisen_parameter": 0.16, "slope_cm-1_per_GPa": 1.0, "kinetic_energy_and_motion": "Ta 66%, Te 33%"}, {"frequency_cm-1": 185, "symmetry": "B3g", "allowed_in": "Raman", "gruneisen_parameter": 0.2, "slope_cm-1_per_GPa": 1.2, "kinetic_energy_and_motion": "Ta 64%, Te 36%"}, {"frequency_cm-1": 192, "symmetry": "Ag", "allowed_in": "Raman", "gruneisen_parameter": 0.55, "slope_cm-1_per_GPa": 3.5, "kinetic_energy_and_motion": "Ta 58%, Te 42%"}, {"frequency_cm-1": 192, "symmetry": "B2u", "allowed_in": "infrared", "gruneisen_parameter": 0.58, "slope_cm-1_per_GPa": 3.6, "kinetic_energy_and_motion": "Ta 54%, Te 45%"}, {"frequency_cm-1": 207, "symmetry": "Au", "allowed_in": "neither Raman nor infrared", "gruneisen_parameter": 0.39, "slope_cm-1_per_GPa": 2.6, "kinetic_energy_and_motion": "Ni 84%, Te 16%; stretches Ni–Te"}, {"frequency_cm-1": 210, "symmetry": "B3u", "allowed_in": "infrared", "gruneisen_parameter": 0.39, "slope_cm-1_per_GPa": 2.7, "kinetic_energy_and_motion": "Ni 84%, Te 16%; stretches Ni–Te"}, {"frequency_cm-1": 220, "symmetry": "B1u", "allowed_in": "infrared", "gruneisen_parameter": 0.41, "slope_cm-1_per_GPa": 3.0, "kinetic_energy_and_motion": "Ni 82%, Te 17%; stretches Ni–Te"}, {"frequency_cm-1": 222, "symmetry": "B2u", "allowed_in": "infrared", "gruneisen_parameter": 0.41, "slope_cm-1_per_GPa": 3.0, "kinetic_energy_and_motion": "Ni 83%, Te 17%; stretches Ni–Te"}, {"frequency_cm-1": 229, "symmetry": "B2u", "allowed_in": "infrared", "gruneisen_parameter": 1.15, "slope_cm-1_per_GPa": 8.7, "kinetic_energy_and_motion": "Ni 87%; stretches Ni–Te"}, {"frequency_cm-1": 232, "symmetry": "B1u", "allowed_in": "infrared", "gruneisen_parameter": 1.14, "slope_cm-1_per_GPa": 8.6, "kinetic_energy_and_motion": "Ni 89%; stretches Ni–Te"}], "bulk_modulus_GPa": 31, "percent_change_of_axes_for_1_percent_of_volume": {"a": 0.18, "b": 0.73, "c": 0.09}}, "ground_state": {"method": "r²SCAN+rVV10", "program": "dft", "energy_above_hull_meV_per_atom": 0, "magnetic_order": "none"}, "notes_on_the_results": {"notes": ["If it's really a metal, free electrons largely hide the infrared lines.", "A separate calculation of its harmonic spectrum, by frozen waves, found no imaginary mode at its own wavevectors."]}, "run_times": {"this_property": ["r²SCAN+rVV10 relaxation in a fixed cell, 6 runs (14 atoms, 324 k-points): from 21 s to 1.7 min (both of those: 3 steps) on 16 vCPUs, summing to 5.8 min.", "r²SCAN+rVV10 finite-difference Γ-point phonons with their ground state, 3 runs (14 atoms, 324 k-points): 15 to 23 min each on 16 vCPUs, summing to 53 min.", "Together these used 16 vCPU-hours."]}}